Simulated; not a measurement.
{"formula": "Ba2Ta6O15(TeO3)2", "space_group": "C2/m", "property": "surface energy and band edges", "of": {"face": "(2 0 -1)", "termination": "half a plane of O, with O at 0.47 Å beneath it as cut"}, "method": {"name": "r²SCAN on a slab, with HSE06 for the band edges that are marked so", "program": "dft", "known_error": "In our tests on ten faces, ionisation energies were on average 0.4 eV off in HSE06 and 0.8 in r²SCAN, and up to 1.1 and 1.7 too low (MgO), and seven faces' affinities 0.3 and 0.4 eV off on average, and up to 0.9 and 1.2; the surface energy is untested."}, "notes": ["The band edges are the crystal's own, and leave out the face's states in the gap.", "The cut leaves half of one plane on each side, and a face that ends in a whole plane can have very different values.", "The cut breaks 8.8 Ba–O (2.78 to 3.13 Å) and 8.8 Ta–O (2.02 to 2.18 Å) bonds per nm², for the two new faces together.", "The slab is bare and stoichiometric. A learned potential (PET-OMat) chose its cut and starting positions, from which r²SCAN relaxed it, with its middle held. A reconstruction may have been missed.", "The values leave out spin–orbit coupling.", "The remaining notes are on the crystal's structure and ground state.", "In a wide-gap oxide of Ti, V, Nb, Ta, Mo or W, the gap in r²SCAN is typically 0 to 15% below the measured edge of absorption, by our tests."], "caution": "Some of these results are doubtful; see the notes after them.", "structure": {"cell": {"a": 16.751, "b": 5.694, "c": 9.613, "beta": 96.77}, "sites": [["Ba", "4i", 0.1372, 0, 0.5283], ["Ta", "4i", 0.0996, 0, 0.9192], ["Ta", "4i", 0.3236, 0, 0.8264], ["Ta", "4i", 0.4793, 0, 0.3355], ["Te", "4i", 0.2748, 0, 0.2481], ["O", "2a", 0, 0, 0], ["O", "4h", 0, 0.2791, 0.5], ["O", "4i", 0.2093, 0, 0.8479], ["O", "4i", 0.358, 0, 0.3975], ["O", "4i", 0.4181, 0, 0.721], ["O", "8j", 0.066, 0.2412, 0.7792], ["O", "8j", 0.1454, 0.2487, 0.0536], ["O", "8j", 0.218, 0.2404, 0.3307]], "relaxed_in": "r²SCAN", "starting_structure": "a measured one from the Crystallography Open Database", "slab": {"atoms": 93, "thickness_A": 20.0, "surface_cell": {"a": 5.69, "b": 12.32, "gamma": 76.6}}}, "values": {"surface_energy_J_per_m2": 0.88, "ionisation_energy_eV": 7.69, "electron_affinity_eV": 4.28, "ionisation_energy_hse06_eV": 8.44, "electron_affinity_hse06_eV": 4.04, "gap_at_face_eV": 2.84, "filled_surface_states_above_valence_top_eV": 0.56, "tensile_surface_stress_averaged_over_directions_N_per_m": 0.8, "outer_atoms_move_out_from_slab_middle_A": {"O": 0.29}}, "ground_state": {"method": "r²SCAN", "program": "dft", "energy_above_hull_meV_per_atom": 0, "magnetic_order": "none"}, "notes_on_the_results": {"notes": ["Relaxing forms new Te–O bonds of 2.09 Å.", "It moves O atoms by up to 1.4 Å, so the values are of a face that has rearranged, and may no longer end as it was cut.", "Another cut of this face gives 0.86 J/m²."]}, "run_times": {"this_property": ["The learned potential PET-OMat, first guess at the structure, which DFT may not use (31 atoms): 15 s on 4 vCPUs (AMD EPYC).", "The learned potential PET-OMat, screening and relaxations of candidate slabs, 4 runs: from 3.4 min (at most 128 atoms, 1 face) to 32 min (at most 128 atoms, 15 faces) on 16 vCPUs, summing to 45 min.", "r²SCAN relaxation in a fixed cell, 8 runs (cell with vacuum): from 56 s (62 atoms, 6 k-points, 10 steps) to 3.0 min (186 atoms, 3 k-points, 9 steps) on 16 vCPUs, summing to 14 min.", "r²SCAN single point, 13 runs: from 9 s (62 atoms, 6 k-points, cell with vacuum) to 78 s (124 atoms, 4 k-points, cell with vacuum) on 16 vCPUs, summing to 8.2 min.", "r²SCAN single point, 3 runs (31 atoms): from 45 s (36 k-points) to 48 s (32 k-points) on 4 vCPUs (Intel Xeon), summing to 2.3 min.", "r²SCAN single point with band energies, 4 runs (cell with vacuum): from 81 s (93 atoms, 12 k-points, bands at 29 k-points) to 5.5 min (155 atoms, 6 k-points, bands at 17 k-points) on 16 vCPUs, summing to 13 min.", "r²SCAN single point with band energies, 2 runs (31 atoms, bands at 1 k-point): 19 s (12 k-points) and 21 s (16 k-points) on 4 vCPUs (Intel Xeon).", "HSE06 single point with band energies (31 atoms, 12 k-points, bands at 5 k-points): 43 s on 16 vCPUs (Intel Xeon).", "HSE06 single point, 4 runs (cell with vacuum): from 80 s (62 atoms, 3 k-points) to 4.6 min (93 atoms, 4 k-points) on 16 vCPUs, summing to 12 min.", "Together these used 25 vCPU-hours.", "These runs were for 4 cuts of its faces together."]}}